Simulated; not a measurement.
{"property": "core-level binding energies and their shifts (XPS)", "surface": "Ru(0001), with a quarter layer of O in hcp hollows (2×2)", "species": "What this step leaves on the surface.", "step": "Dissociative adsorption, on Ru(0001), with a quarter layer of O in hcp hollows (2×2): H₂S dissociates at a bond to H", "equation": "H₂S → SH* + H*", "notation": "A star marks what is bound to the surface.", "molecules": ["H₂S, hydrogen sulfide"], "structure_from": "r²SCAN+rVV10 in our DFT code relaxed it, after a search with a learned potential. In that functional the step's energy is -1.95 eV, where a negative one is downhill. That doesn't show that the step occurs, and the product may have lower forms.", "series": ["Core levels after a step on several surfaces: H₂S dissociates at a bond to H, changing the surface", "Core levels after a step on Ru(0001), with a quarter layer of O in hcp hollows (2×2): HY dissociates at a bond to H, changing the molecule HY"], "slab": "The slab was cut from the bulk crystal, with 4 atomic layers. The lowest 2 are held at the bulk's places. Here its cell has 64 Ru, 4 O, S and 2 H in all, on 1.01 nm², which makes 0.99 of the added species per nm².", "definition": "A binding energy is the energy that takes one electron out of that atom's core shell, with the other electrons relaxed and the nuclei held, as in the main line of an X-ray photoelectron spectrum (XPS). It counts from the Fermi level. For a shift from a gas, the clean face's work function is added. A shift is this line less the other, so that a positive one is a higher binding energy. Its initial-state part is the change in the depth of the shell's Kohn–Sham level without a hole, and its final-state part is the rest, which is negative where the hole is better screened. Satellites, multiplets and vibrations are left out.", "method": "Plane-wave PAW DFT in VASP 6.6.1, in r²SCAN, RPBE and PBEsol, all on that one structure, with a cutoff of 450 eV, real-space projectors, Gaussian smearing of 0.15 eV, a shifted 3×3 mesh, and the Coulomb kernel cut off across the vacuum. The PAW files are Ru, O, S_GW and H. Each energy is the difference of two self-consistent total energies, with and without the hole (ΔSCF). The hole is spherical and has no spin, and the rest of the core is frozen. The runs have no spin. The electron goes to the Fermi level. Our own classical correction, for a charge and its mirror image with the calculated dipole, takes out the repulsion of the hole's periodic images. Charges are Bader's, from critic2, and count the hole's own. They're only a rough guide to a shift, since a hole makes its atom's basin swell, and the border between two atoms of one element moves easily. So a species' gain of Bader electrons overstates what the hole draws from the slab, most of all where its atom is bonded to the surface. A bond here is a distance within about 0.4 Å of the sum of two covalent radii.", "scale": "The calculation gives only differences, so each functional is made to match one measured line of each element, which no shift depends on: S 2p3/2 at 170.2 eV in H2S gas (as given by Jolly, 1980); Ru 3d5/2 at 280 eV from the Fermi level in ruthenium (as given by the X-Ray Data Booklet); O 1s at 539.9 eV in H2O gas (as given by Ozaki et al., 2016).", "known_errors": "Our lab check was on faces of metals, clean and with atoms or small molecules. r²SCAN missed 19 measured shifts of the substrate's own top atoms by 0.07 eV on average, or 20% of their mean size (RPBE by 0.06 eV and PBEsol by 0.06 eV), and by 0.1 at most, and had the right sign in 15 of the 15 of 0.2 eV or more. It missed 34 binding energies by 0.20 eV on average, or 0.05% (RPBE by 0.26 eV and PBEsol by 0.27 eV), and by 0.7 at most. In a change of those from one species or surface to another it missed by 0.29 eV, or 23% of the changes' mean size. That met our own marks. On the molecules by which we chose the PAW files, r²SCAN's shifts differed on average from those of all-electron PySCF, whose whole core relaxes, by 0.29 eV for S (6%; 6 molecules; 0.05 eV in the final-state part alone), 0.34 eV for Ru (5%; 3 molecules; 0.07 eV in the final-state part alone) and 0.03 eV for O (2%; 8 molecules; 0.05 eV in the final-state part alone). In tests on Al, Cu or Ru, a line moved by 0.02 eV on average and 0.07 at most with the holes twice as far apart, at the same coverage (6 holes, in PBEsol); by 0.01 eV on average and 0.02 at most with a finer k-mesh (6 holes, in PBEsol); by 0.04 eV on average and 0.14 at most with a cutoff of 600 eV and exact projectors (6 holes, in r²SCAN). At the top of a tall species the holes' distance moved one by 0.11 eV. No thicker slab of a metal was tested. No shift of a surface species from a free molecule was checked against measurements, and such a one also has the error of the face's vacuum level. The lines are for this coverage, and include the field of the species in the other cells. In three PBEsol tests outside metals, a quarter of the coverage moved a line by 0.14 to 0.37 eV, or 14 to 27% of the species' change to the vacuum level. A line also depends on its structure: bonds 0.02 Å shorter moved one molecule's Hf 4f by 0.22 eV.", "substrate": {"about": "Its own lines are of a hole in a supercell of 96 atoms of the bulk crystal, at the slab's calculated lattice. The scales' crystals have lattices of their own, so even a pure metal's line can differ a little from the one that sets its scale.", "binding_energy_eV": {"Ru 3d5/2": {"r²SCAN": 279.99, "RPBE": 280.0, "PBEsol": 279.99}}, "clean_face's_work_function_eV": {"r²SCAN": 5.21, "RPBE": 5.02, "PBEsol": 5.3}, "work_function_with_the_species_in_r²SCAN_eV": 4.95}, "lines": [{"line": "S 2p3/2", "atom": "S1", "which_is": "S in SH, bonded to H, and to 3 Ru of the surface", "atoms_like_it_with_itself": 1, "bond_lengths_ang": {"H": [1.42], "surface Ru": [2.35, 2.35, 2.59]}, "height_over_the_clean_face's_outermost_heavy_atom_ang": 0.7, "binding_energy_eV": {"r²SCAN": 162.48, "RPBE": 162.54, "PBEsol": 162.58}, "shifts": [{"from": "free H2S's S bonded to 2 H", "eV": {"r²SCAN": -2.51, "RPBE": -2.64, "PBEsol": -2.31}, "initial-state_part_in_r²SCAN_eV": 1.75, "final-state_part_in_r²SCAN_eV": -4.26}], "in_r²SCAN": {"bader_charge_without_and_with_the_hole_e": [-0.27, -0.31], "species'_gain_of_bader_electrons_with_the_hole": 0.82, "correction_for_the_hole's_images_already_included_eV": 0.0}}, {"line": "Ru 3d5/2", "atom": "Ru2", "which_is": "surface Ru bonded to H and 9 Ru, and to S of the species", "atoms_like_it_with_itself": 1, "bond_lengths_ang": {"H": [2.04], "Ru": "2.54 to 2.79", "species S": [2.59]}, "height_over_the_clean_face's_outermost_heavy_atom_ang": -1.2, "binding_energy_eV": {"r²SCAN": 279.81, "RPBE": 279.83, "PBEsol": 279.84}, "shifts": [{"from": "the substrate's own line", "eV": {"r²SCAN": -0.18, "RPBE": -0.17, "PBEsol": -0.15}, "initial-state_part_in_r²SCAN_eV": -0.17, "final-state_part_in_r²SCAN_eV": -0.01}], "in_r²SCAN": {"bader_charge_without_and_with_the_hole_e": [0.09, -0.21], "correction_for_the_hole's_images_already_included_eV": 0.0}}, {"line": "O 1s", "atom": "O3", "which_is": "surface O bonded to H and 2 Ru", "atoms_like_it_with_itself": 1, "bond_lengths_ang": {"H": [0.97], "Ru": [2.13, 2.15]}, "height_over_the_clean_face's_outermost_heavy_atom_ang": 0.5, "binding_energy_eV": {"r²SCAN": 530.62, "RPBE": 530.68, "PBEsol": 530.81}, "in_r²SCAN": {"bader_charge_without_and_with_the_hole_e": [-1.11, -0.81], "correction_for_the_hole's_images_already_included_eV": -0.01}}, {"line": "Ru 3d5/2", "atom": "Ru4", "which_is": "surface Ru bonded to 9 Ru, and to S of the species", "atoms_like_it_with_itself": 2, "bond_lengths_ang": {"Ru": "2.57 to 2.74", "species S": [2.35]}, "height_over_the_clean_face's_outermost_heavy_atom_ang": -1.2, "binding_energy_eV": {"r²SCAN": 279.68, "RPBE": 279.7, "PBEsol": 279.71}, "shifts": [{"from": "the substrate's own line", "eV": {"r²SCAN": -0.32, "RPBE": -0.29, "PBEsol": -0.28}, "initial-state_part_in_r²SCAN_eV": -0.29, "final-state_part_in_r²SCAN_eV": -0.03}], "in_r²SCAN": {"bader_charge_without_and_with_the_hole_e": [0.08, -0.22], "range_of_the_like_atoms'_initial-state_shifts_from_this_one_eV": [0.0, 0.18], "correction_for_the_hole's_images_already_included_eV": 0.0}}], "agreement_of_the_functionals": {"shifts_whose_sign_they_agree_on": 3, "shifts_whose_sign_they_disagree_on": 0, "their_mean_span": "0.13 eV, or 13% of the shifts' mean size"}, "clean_face's_top_atoms'_binding_energies_in_r²SCAN_eV": ["O bonded to 3 Ru, 0.0 Å deep: 530.12", "Ru bonded to O and 9 Ru, 1.1 Å deep: 280.10", "Ru bonded to 9 Ru, 1.2 Å deep: 279.49", "Ru bonded to 12 Ru, 3.2 Å deep: 280.20"], "structure": {"about": "In Å, with z along the outward normal. The atoms with lines are numbered, and the rest of the species and the slab's nearest atoms follow.", "cell_ang": [[10.788, 0.0, 0.0], [-5.394, 9.343, 0.0], [0.0, 0.0, 19.0]], "atoms": ["S1 0.00 0.00 0.00", "Ru2 0.05 -1.78 -1.89", "O3 -1.96 -2.92 -0.13", "Ru4 1.31 0.55 -1.88", "H 0.02 -1.42 0.12", "H -2.65 -3.35 0.40", "Ru -1.39 -4.03 -1.86", "Ru -2.74 -1.84 -1.82", "Ru -1.36 0.59 -1.82", "Ru 1.36 -1.00 -3.92", "Ru 0.01 -3.34 -3.92", "Ru -0.03 1.36 -3.92", "Ru 2.71 1.36 -3.90", "Ru 1.36 -4.03 -1.82", "Ru 2.65 -1.83 -1.82", "Ru -1.38 -0.99 -3.93", "Ru -0.09 2.88 -1.81", "Ru 2.77 2.85 -1.79", "Ru 4.04 0.65 -1.80", "Ru -4.09 -4.04 -1.85", "O -4.06 -5.65 -0.67", "O 4.06 -0.99 -0.68"]}, "run_times": ["the ground state of a slab in VASP, in PBEsol and then RPBE and then r²SCAN (71 atoms): 1,264 s on 16 vCPUs (AMD EPYC).", "a core hole of a slab in VASP, in PBEsol and then RPBE and then r²SCAN, 4 runs (71 atoms): 818 to 1,474 s each on 16 vCPUs (AMD EPYC, Intel Xeon)."]}